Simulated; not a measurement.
{"formula": "Ba5Al5Bi", "space_group": "P-6m2", "property": "electron–phonon coupling and superconductivity", "method": {"name": "An attempt at harmonic phonons and their coupling to the electrons by linear response in PBEsol, with spin–orbit coupling, and then at the isotropic Eliashberg equations, with an assumed μ* of 0.13, the conventional value (arXiv:cond-mat/9604124), which we take at the phonons' root mean square energy", "program": "dft"}, "notes": ["With an eighth of the points on the mesh for the Fermi surface, λ comes out within 1%. The full mesh's density of states is within 3% of the converged one. The phonons' own mesh wasn't refined. At q = (0, 0, 0.5) and q = (0.5, 0, 0.5) in the reciprocal axes of the cell that is given, where a distortion would double the primitive cell, the phonons are merely interpolated, so an instability there could be missed.", "The second relaxation has no spin–orbit coupling.", "It's in PBEsol since we don't run r²SCAN's linear response with spin–orbit coupling."], "caution": "Some of these results are doubtful; see the notes after them.", "structure": {"cell": {"a": 6.074, "c": 11.286}, "sites": [["Ba", "1a", 0, 0, 0], ["Ba", "2h", "1/3", "2/3", 0.3259], ["Ba", "2i", "2/3", "1/3", 0.2174], ["Al", "2g", 0, 0, 0.3236], ["Al", "3k", 0.8225, 0.1775, 0.5], ["Bi", "1c", "1/3", "2/3", 0]], "relaxed_in": "r²SCAN", "starting_structure": "a calculated one, made by putting other elements into a structure from the Materials Project or the Crystallography Open Database and relaxing it with the learned potential PET-OMat"}, "values": {"electron_phonon_coupling_lambda": null, "superconducting_temperature_K": null}, "ground_state": {"method": "r²SCAN", "program": "dft", "energy_above_hull_meV_per_atom": 0, "magnetic_order": "none"}, "notes_on_the_results": {"notes": ["No value is given. It is a semimetal or a poor metal, with a plasma energy of 1.1 eV in PBEsol, whose few carriers depend too much on the functional and the mesh.", "The run's numbers follow all the same. They may be far off.", "The DFT code relaxed the crystal again in PBEsol, where its volume is 4.9% smaller. Linear response gave its harmonic phonons and their coupling to the electrons, with spin–orbit coupling, on a mesh that stands for a supercell 11 Å wide. The electrons' smearing of 0.4 eV, with which the phonons were calculated, can hide a weak charge-density wave. For the sums over the Fermi surface, the phonons and their coupling were interpolated onto a much denser mesh.", "Coupling: λ = 0.18, with 0.23 states per eV per atom at PBEsol's Fermi level. The phonons that couple have a logarithmic mean of 10.3 meV and a root mean square of 15.3 meV, so λ⟨ω²⟩ = 42 meV². That product goes inversely as the mass of the atoms that move, so it weighs light atoms most, and compares the strength of scattering only between crystals of like masses. The highest phonon is 38.8 meV.", "Phonons under 10.2 meV give half of λ. By wavevector, the 31% of the zone that couples most strongly gives half. The three lowest of the 33 branches give 16%. By the atoms that move, Ba gives 0.09, Al gives 0.06 and Bi gives 0.02.", "Transition: the isotropic Eliashberg equations give none down to 0.1 K with an assumed repulsion of μ* = 0.13, or even 0.10.", "The coupling makes the electrons 1 + λ = 1.18 times as heavy, and with that their heat capacity over the temperature is γ = 7.01 mJ/(mol K²) per formula unit. The bands alone give a plasma energy of E = 1.1 eV and a Fermi speed of v = 0.26 × 10⁶ m/s, in the mean over directions. With no isotropic transition, no gap, penetration depth or coherence length is given.", "The remaining notes are on the crystal's structure and ground state.", "The ground state's bands, in r²SCAN, touch or overlap only slightly, and that functional can close a real gap."], "on_the_method": {"known_error": "In our tests on 11 heavy superconductors it gave 0.4 to 3.4 times the measured transition temperatures, and typically 0.8 times. Those runs had passed the checks that this one failed."}}, "run_times": {"this_property": ["PBEsol single point, 2 runs (11 atoms): 9 s (32 k-points) and 24 s (405 k-points) on 4 vCPUs (Intel Xeon).", "PBEsol relaxation (11 atoms, 144 k-points, 5 steps): 19 s on 4 vCPUs (Intel Xeon).", "PBEsol+SOC DFPT electron–phonon coupling with its ground state, Boltzmann resistivity and Eliashberg equations (11 atoms, 108 k-points, 4-point q-mesh, 2,048-point fine k- and q-mesh): 82 min on 60 vCPUs (Intel Xeon).", "Together these used 82 vCPU-hours."]}}